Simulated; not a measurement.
{"formula": "MnCr3(PO4)6", "space_group": "P1", "property": "Bader charges", "method": {"name": "r²SCAN+U (U = 1.7 eV on Mn and 1 eV on Cr), with Bader's analysis of the density", "program": "our DFT code", "known_error": "In our tests on over 100 crystals, our DFT code's and VASP's mean charges of an element differed by 0.01 e in the median, and by about 0.3 e at most, in perchlorates, where our DFT code's match a calculation with all the electrons."}, "notes": ["Sites are numbered by element in the order of the structure's list, and are given only where an element's atoms differ by 0.05 e or more.", "A Bader charge is not an oxidation state: in a salt it's usually smaller, and in an alloy it also counts how the atoms share the space.", "Our own script averages the atoms' charges, and gives any maximum of the density on a bond between two like atoms of a non-metal or metalloid to those atoms.", "The remaining notes are on the crystal's structure and ground state.", "In our tests on oxides, the gap in r²SCAN with a U missed measured ones by 0.5 eV on average, and was about as often too wide as too narrow.", "r²SCAN+U can choose the wrong magnetic order, or give one to a crystal that really has none.", "With a U, an order of the d orbitals can distort a crystal far more than it really does."], "caution": "The crystal's structure or ground state is in some doubt; see the notes after the results.", "values": {"mean_charges_e": {"Mn": 2.16, "Cr": 2.27, "P": 3.9, "O": -1.35}, "charges_of_unlike_sites_e": {"Cr1": 2.3, "Cr2": 2.29, "Cr3": 2.23, "O1": -1.23, "O2": -1.37, "O3": -1.36, "O4": -1.39, "O5": -1.37, "O6": -1.34, "O7": -1.33, "O8": -1.35, "O9": -1.34, "O10": -1.32, "O11": -1.3, "O12": -1.35, "O13": -1.4, "O14": -1.3, "O15": -1.39, "O16": -1.29, "O17": -1.37, "O18": -1.38, "O19": -1.38, "O20": -1.38, "O21": -1.38, "O22": -1.4, "O23": -1.36, "O24": -1.36}, "mean_basin_volumes_Å3": {"Mn": 6.5, "Cr": 6.4, "P": 2.8, "O": 14.9}}, "structure": {"cell": {"a": 8.146, "b": 8.161, "c": 8.529, "alpha": 118.24, "beta": 90.29, "gamma": 119.82}, "sites": [["Mn", "1a", 0, 0, 0], ["Cr", "1a", 0.2133, 0.4328, 0.6466], ["Cr", "1a", 0.4924, 0.9855, 0.4815], ["Cr", "1a", 0.7077, 0.4198, 0.1285], ["P", "1a", 0.105, 0.4874, 0.306], ["P", "1a", 0.3211, 0.2076, 0.8128], ["P", "1a", 0.3801, 0.2056, 0.3112], ["P", "1a", 0.6044, 0.9268, 0.8165], ["P", "1a", 0.82, 0.9284, 0.3096], ["P", "1a", 0.8859, 0.4938, 0.8172], ["O", "1a", 0.0919, 0.5456, 0.7903], ["O", "1a", 0.1298, 0.3134, 0.1479], ["O", "1a", 0.1634, 0.5175, 0.4926], ["O", "1a", 0.1742, 0.0368, 0.8545], ["O", "1a", 0.1802, 0.0166, 0.1541], ["O", "1a", 0.245, 0.3375, 0.7961], ["O", "1a", 0.2507, 0.7111, 0.3258], ["O", "1a", 0.3452, 0.076, 0.625], ["O", "1a", 0.3487, 0.3335, 0.4964], ["O", "1a", 0.4584, 0.7028, 0.7982], ["O", "1a", 0.4613, 0.0825, 0.3359], ["O", "1a", 0.5283, 0.3888, 0.9639], ["O", "1a", 0.5308, 0.3776, 0.2732], ["O", "1a", 0.5421, 0.8995, 0.6291], ["O", "1a", 0.5789, 0.1007, 0.9711], ["O", "1a", 0.6123, 0.8701, 0.3248], ["O", "1a", 0.7291, 0.2756, 0.6353], ["O", "1a", 0.8147, 0.9829, 0.8449], ["O", "1a", 0.8318, 0.9621, 0.1467], ["O", "1a", 0.8346, 0.7364, 0.2773], ["O", "1a", 0.8682, 0.6812, 0.8431], ["O", "1a", 0.8827, 0.4647, 0.9804], ["O", "1a", 0.8918, 0.4261, 0.2678], ["O", "1a", 0.9768, 0.1424, 0.4951]], "relaxed_in": "r²SCAN+U (U = 1.7 eV on Mn and 1 eV on Cr)", "starting_structure": "a calculated one from the Alexandria database"}, "ground_state": {"method": "r²SCAN+U", "program": "our DFT code", "energy_above_hull_meV_per_atom": 73, "magnetic_order": "ferromagnetic"}, "notes_on_the_results": {"notes": ["The basins leave out 3% of the cell, where the density is under 0.001 electrons per bohr³.", "The remaining notes are on the crystal's structure and ground state.", "The crystal's relaxation began in space group R3 with 34 atoms in the primitive cell, and didn't keep that symmetry."]}, "run_times": {"this_property": ["Our DFT code, r²SCAN+U single point with Bader charges (34 atoms, 120 k-points, spin-polarised): 4.2 min on 16 vCPUs (AMD EPYC)."]}}